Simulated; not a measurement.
{"material": "amorphous Ga₄₄Zn₂₇Si₁₆Sn₁₃ oxide", "family": "amorphous oxide semiconductors", "design": {"base": "Ga", "second": "Sn", "second_percent": 13, "third": "Si", "third_percent": 16, "fourth": "Zn", "fourth_percent": 27}, "nominal_atomic_percent": {"Ga": 17.53, "O": 60.16, "Si": 6.37, "Sn": 5.18, "Zn": 10.76}, "method": "One cell of this glass, which learned potentials quenched from the melt and DFT then relaxed. One cell's values scatter about the glass's. Springs kept the hot anions from pairing. So fast a quench leaves more disorder than a real glass has, and the composition may really crystallise or unmix. VASP then calculated the cells in r²SCAN+rVV10 at one k-point, without spin. A cell counts as relaxed if no force is over 0.15 eV/Å. A learned potential proposes how the ions follow a strain or a field, and directions in which it slides are pinned. That can leave one cell's modulus a fifth too high. The moduli are Voigt's averages, an upper bound. Neighbours are counted within 1.32 times the cation's usual distance to its three nearest anions, and their means are over the cations. The mean bond length averages each kind of bond's median. The formation energy is from the elements' crystals and molecules, whose runs had their own cutoff and k-meshes, with no correction. The electrons' responses are plain r²SCAN's. The spectrum is of independent electrons on a finer mesh, with the empty bands raised by HSE06's shift. Tauc's line is fitted where α is 30,000 to 200,000 per cm, and no gap is given where it ends well below the cells' lowest transitions. The index is at 633 nm, from ε∞ in a finite field, with that spectrum's dispersion.", "check_against_measurements": {"summary": "Against measurements on dense films and bulk glasses of oxides and oxynitrides, this method's mean error, and its root-mean-square error in a change, were: density 1% low and 5% (45 cases); Young's modulus 18% low and 21% (29 cases); index 1% high and 3% (34 cases); dielectric constant κ 3% low and 37% (76 cases); Tauc gap 13% low and 23% (31 cases, and 1 with no value). Over amorphous materials of all sorts, they were 1% high and 2% for 50 bond lengths, and 1% high and 13% for 53 coordination numbers. No formation energy or thermal conductivity was compared.", "properties": {"density": {"bar": "met", "least_change_taken_as_resolved": "12%"}, "Young's modulus": {"bar": "missed, with an error in a change of 21% (23% among films), against a bar of 11% and 64% for predicting no change", "least_change_taken_as_resolved": "26%"}, "refractive index": {"bar": "missed, with an error in a change of 4.1% among films, against a bar of 3.5% and 19% for predicting no change", "least_change_taken_as_resolved": "7%"}, "dielectric constant κ": {"bar": "missed, with an error in a change of 37% (45% among films), against a bar of 15% and 90% for predicting no change", "least_change_taken_as_resolved": "57%"}, "mean bond length": {"bar": "missed, with an error in a change of 2.7% among films, against a bar of 2% and 22% for predicting no change", "least_change_taken_as_resolved": "4%"}, "mean coordination number": {"bar": "missed, with an error in a change of 13% (15% among films), against a bar of 10% and 69% for predicting no change", "least_change_taken_as_resolved": "17%"}}}, "atoms_in_the_cell": {"Ga": 18, "O": 62, "Si": 6, "Sn": 6, "Zn": 11}, "density_g_per_cm3": 4.904, "youngs_modulus_gpa": 89.845, "mean_coordination": 4.61, "mean_bond_length_angstrom": 1.914, "formation_energy_ev_per_atom": -2.018, "static_dielectric_constant": 9.987, "refractive_index": 1.848, "bulk_modulus_gpa": 91.996, "shear_modulus_gpa": 33.594, "electronic_dielectric_constant": 3.308, "hse06_gap_between_levels_at_gamma_ev": 3.156, "failures": [], "structure_from_the_learned_potential": {"cubic_cell_side_angstrom": 10.955, "positions_angstrom": {"Ga": [[10.168, 4.447, 4.945], [9.635, 1.481, 10.244], [7.272, 2.977, 4.133], [4.705, 2.622, 2.226], [5.784, 3.097, 7.238], [4.597, 0.195, 6.72], [2.886, 7.926, 4.649], [7.48, 0.83, 6.634], [3.839, 9.4, 9.617], [7.18, 0.932, 1.437], [5.016, 1.172, 9.565], [8.072, 9.546, 10.409], [9.75, 1.426, 2.602], [8.343, 6.362, 3.951], [3.995, 10.743, 1.443], [6.744, 5.802, 6.886], [9.117, 7.281, 8.532], [10.75, 1.552, 5.909]], "O": [[10.028, 6.418, 4.805], [5.046, 7.999, 9.451], [1.457, 8.379, 5.863], [6.114, 1.12, 7.907], [5.298, 0.891, 2.184], [3.238, 1.956, 10.069], [10.262, 3.382, 6.412], [7.194, 6.986, 8.276], [4.657, 10.634, 10.689], [2.515, 8.222, 9.984], [5.01, 5.092, 6.785], [0.63, 4.813, 3.767], [8.448, 4.429, 4.183], [0.739, 10.868, 5.107], [10.239, 10.597, 2.633], [7.175, 6.84, 5.406], [10.038, 5.289, 0.308], [9.11, 7.906, 10.267], [1.502, 3.963, 10.911], [3.221, 10.225, 5.821], [4.151, 2.098, 6.67], [7.318, 4.256, 7.617], [9.888, 5.908, 7.684], [0.306, 2.326, 1.815], [1.086, 6.135, 9.643], [7.176, 5.342, 10.679], [1.481, 1.847, 6.917], [8.877, 1.75, 0.938], [2.596, 4.22, 6.818], [7.674, 10.139, 1.151], [3.697, 5.765, 10.074], [4.577, 6.484, 1.678], [7.22, 8.839, 3.508], [9.286, 0.646, 6.714], [4.695, 8.239, 4.127], [6.835, 7.817, 0.524], [1.076, 10.271, 7.687], [6.888, 2.393, 5.814], [3.171, 6.21, 5.163], [1.773, 8.257, 3.174], [8.785, 2.93, 9.416], [5.309, 3.686, 0.771], [2.661, 2.577, 4.661], [1.306, 6.297, 1.321], [7.888, 1.526, 3.175], [6.551, 1.525, 10.694], [10.579, 2.259, 4.172], [3.785, 10.85, 8.402], [6.22, 10.646, 5.752], [7.155, 6.209, 2.52], [2.919, 2.918, 1.982], [5.424, 8.407, 7.007], [5.285, 3.236, 9.078], [5.633, 3.564, 3.508], [4.136, 8.961, 1.639], [9.433, 7.375, 2.406], [9.299, 10.735, 9.682], [9.565, 8.552, 7.302], [2.916, 6.648, 7.748], [0.523, 1.364, 9.969], [2.233, 0.249, 1.643], [7.067, 9.566, 8.857]], "Si": [[6.223, 8.303, 8.405], [3.437, 5.598, 6.61], [2.685, 2.709, 6.257], [2.573, 6.704, 9.339], [1.626, 9.998, 6.177], [0.7, 5.379, 0.098]], "Sn": [[6.971, 3.431, 10.208], [6.256, 8.7, 5.253], [1.729, 1.962, 0.479], [1.378, 3.086, 3.305], [8.505, 6.542, 0.749], [5.795, 8.017, 2.258]], "Zn": [[10.74, 7.334, 6.362], [10.068, 10.233, 7.997], [2.805, 7.488, 1.498], [5.657, 5.022, 2.249], [8.88, 9.322, 2.516], [9.321, 4.09, 7.933], [1.882, 0.873, 8.609], [1.082, 10.178, 3.109], [5.432, 6.458, 10.705], [3.702, 3.882, 10.328], [0.339, 6.71, 3.022]]}}, "structure_relaxed_by_dft": {"cubic_cell_side_angstrom": 10.921, "positions_angstrom": {"Ga": [[10.148, 4.477, 4.961], [9.592, 1.458, 10.217], [7.252, 2.993, 4.138], [4.68, 2.618, 2.255], [5.756, 3.101, 7.218], [4.594, 0.19, 6.693], [2.893, 7.915, 4.618], [7.471, 0.829, 6.633], [3.814, 9.364, 9.601], [7.138, 0.938, 1.46], [5.006, 1.157, 9.537], [8.003, 9.484, 10.399], [9.712, 1.444, 2.597], [8.324, 6.372, 3.92], [3.972, 10.722, 1.459], [6.735, 5.778, 6.864], [9.094, 7.254, 8.492], [10.725, 1.541, 5.891]], "O": [[10.005, 6.436, 4.786], [5.014, 7.955, 9.42], [1.455, 8.341, 5.84], [6.091, 1.109, 7.89], [5.278, 0.884, 2.224], [3.223, 1.925, 10.036], [10.254, 3.37, 6.401], [7.168, 6.97, 8.252], [4.649, 10.592, 10.672], [2.494, 8.177, 9.997], [4.992, 5.071, 6.762], [0.657, 4.829, 3.78], [8.432, 4.435, 4.171], [0.737, 10.828, 5.089], [10.213, 10.582, 2.619], [7.16, 6.82, 5.387], [9.992, 5.228, 0.319], [9.106, 7.872, 10.232], [1.502, 3.939, 10.837], [3.22, 10.178, 5.783], [4.14, 2.091, 6.647], [7.302, 4.239, 7.616], [9.865, 5.881, 7.629], [0.286, 2.364, 1.79], [1.049, 6.114, 9.598], [7.152, 5.328, 10.626], [1.482, 1.827, 6.902], [8.828, 1.781, 0.94], [2.573, 4.209, 6.793], [7.621, 10.108, 1.178], [3.667, 5.731, 10.03], [4.574, 6.475, 1.641], [7.231, 8.782, 3.5], [9.275, 0.639, 6.71], [4.707, 8.217, 4.096], [6.838, 7.82, 0.489], [1.083, 10.218, 7.675], [6.872, 2.392, 5.812], [3.17, 6.189, 5.125], [1.772, 8.242, 3.142], [8.752, 2.896, 9.371], [5.311, 3.663, 0.789], [2.647, 2.552, 4.637], [1.305, 6.253, 1.31], [7.854, 1.528, 3.191], [6.531, 1.508, 10.666], [10.553, 2.254, 4.155], [3.772, 10.794, 8.368], [6.216, 10.614, 5.728], [7.14, 6.188, 2.479], [2.902, 2.931, 1.968], [5.384, 8.373, 6.969], [5.263, 3.231, 9.061], [5.594, 3.579, 3.54], [4.118, 8.942, 1.642], [9.419, 7.352, 2.377], [9.258, 10.669, 9.682], [9.508, 8.535, 7.252], [2.897, 6.64, 7.714], [0.515, 1.332, 9.94], [2.206, 0.261, 1.647], [7.014, 9.551, 8.824]], "Si": [[6.183, 8.277, 8.37], [3.421, 5.584, 6.58], [2.674, 2.698, 6.234], [2.543, 6.675, 9.305], [1.625, 9.957, 6.159], [0.686, 5.344, 0.089]], "Sn": [[6.955, 3.411, 10.181], [6.253, 8.674, 5.233], [1.712, 1.959, 0.474], [1.365, 3.097, 3.29], [8.484, 6.512, 0.733], [5.792, 8.011, 2.222]], "Zn": [[10.728, 7.331, 6.342], [10.044, 10.189, 8.0], [2.792, 7.469, 1.445], [5.623, 5.016, 2.264], [8.873, 9.296, 2.506], [9.31, 4.059, 7.917], [1.895, 0.865, 8.591], [1.084, 10.154, 3.1], [5.415, 6.412, 10.651], [3.686, 3.859, 10.298], [0.354, 6.711, 3.016]]}}, "run_times": ["melt and quench on the learned potential PET-MAD-S 1.6 (with VASP's single points, to correct its pressure), 6 runs (100 to 103 atoms): 2,108 to 3,982 s each on 16 vCPUs (AMD EPYC, Intel Xeon).", "r²SCAN+rVV10 relaxation in VASP, 6 runs (100 to 103 atoms): 628 to 2,764 s each on 16 vCPUs (AMD EPYC, Intel Xeon).", "r²SCAN response to a field in VASP, 4 runs (100 to 103 atoms): 1,580 to 3,477 s each on 16 vCPUs (AMD EPYC, Intel Xeon).", "r²SCAN+rVV10 force constants in VASP, 4 runs (100 to 103 atoms): 1,153 to 1,559 s each on 16 vCPUs (Intel Xeon).", "r²SCAN+rVV10 elastic constants in VASP, 6 runs (100 to 103 atoms): 2,111 to 3,110 s each on 16 vCPUs (AMD EPYC, Intel Xeon).", "HSE06 levels in VASP, 4 runs (100 to 103 atoms): 311 to 396 s each on 16 vCPUs (AMD EPYC, Intel Xeon).", "r²SCAN optical spectrum in VASP, 4 runs (100 to 103 atoms): 1,312 to 1,924 s each on 16 vCPUs (AMD EPYC, Intel Xeon).", "r²SCAN response to a field in VASP (again, by damped steps, as the Born charges had missed their sum rule) (103 atoms): 1,944 s on 16 vCPUs (Intel Xeon)."]}